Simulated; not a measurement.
{"formula": "LuOs3B2", "space_group": "P6/mmm", "property": "orbital make-up of the electronic states", "method": {"name": "r²SCAN, with Löwdin's projections of the states", "program": "our DFT code", "known_error": "In our tests on 61 crystals, our DFT code and VASP agreed within 0.05 eV on a centre and 1 point on a share nine times in ten, but another choice of orbitals often changes a share by 10 to 60% of itself, and typically moves a centre by 0.1 eV, or by 0.3 for an early metal's d and 0.7 for a metal's p."}, "notes": ["Our DFT code projects the states on free atoms' orbitals, made orthogonal by Löwdin's method, and our own script averages over energy, so counts and shares are approximate.", "A shell's centre is the mean energy of the middle 80% of its filled states, over all its element's atoms, and its marks are the means around their 10% and 90% points. Its count includes its share of the bonds, so a formally empty shell has one too.", "Energies are from the Fermi level, and states are counted down to −12 eV, or −17 for Lu 5d and B 2p. A shell may have gaps between its marks, so its centre is a mean and needn't be a level. Weight in a distant band can pull a mark far out, and the centre too.", "Densities of states are of both spins, and are converged to about 5%, except beside narrow peaks and in dips. Those at the Fermi level are averaged over about 0.1 eV, so beside a steep edge they take in its tail.", "The rest of the states lies in shells that aren't named, such as most elements' outer s, or in no orbital, as between the atoms. Most metals' empty p shells aren't projected on, so their neighbours' counts and shares take in part of that weight.", "The d shell of Lu is wide enough to take in part of the neighbours' states, so its weight in the filled states and at the Fermi level can be too high.", "r²SCAN puts Lu's filled 4f levels too high, so their centre is too shallow.", "These states are calculated without spin–orbit coupling, which would split Lu 4f and Os 5d."], "values": {"filled_shells": {"Lu 5d": {"electrons_per_atom": 2.1, "centre_eV": -2.79, "lower_mark_eV": -7.2, "upper_mark_eV": -0.7}, "Lu 4f": {"electrons_per_atom": 14.0, "centre_eV": -4.5, "lower_mark_eV": -4.6, "upper_mark_eV": -4.4}, "Os 5d": {"electrons_per_atom": 6.9, "centre_eV": -3.2, "lower_mark_eV": -6.8, "upper_mark_eV": -0.6}, "B 2p": {"electrons_per_atom": 2.5, "centre_eV": -4.74, "lower_mark_eV": -7.5, "upper_mark_eV": -1.7}}, "states_at_the_fermi_level_per_eV_per_atom": 0.45, "mean_states_per_eV_per_atom_in_ranges_from_the_fermi_level": {"−1.5 to 0 eV": 0.81, "−0.3 to 0 eV": 0.55, "0 to 0.3 eV": 0.55, "0 to 1.5 eV": 0.36}, "shares_at_the_fermi_level_percent": {"Os 5d": 82, "B 2p": 7, "Lu 5d": 6, "the rest": 4}, "states_at_the_fermi_level_per_eV_per_atom_of_its_element": {"Lu 5d": 0.15, "Lu 4f": 0.006, "Os 5d": 0.74, "B 2p": 0.1}}, "structure": {"cell": {"a": 5.493, "c": 3.009}, "sites": [["Lu", "1a", 0, 0, 0], ["Os", "3g", 0.5, 0, 0.5], ["B", "2c", "1/3", "2/3", 0]], "relaxed_in": "r²SCAN", "starting_structure": "a measured one from the Crystallography Open Database"}, "ground_state": {"method": "r²SCAN", "program": "our DFT code", "energy_above_hull_meV_per_atom": 89, "magnetic_order": "none"}, "notes_on_the_results": {"notes": ["Within 1.5 eV of the Fermi level the density of states, per eV and atom and averaged over about 0.1 eV, is highest (1.13) at −1.45 eV. It stays above half of that from −1.88 to −0.12 eV, which reaches beyond those 1.5 eV. Within 1.5 eV of the Fermi level it is lowest (0.16) at +0.85 eV."]}, "run_times": {"this_property": ["Our DFT code, r²SCAN single point with density of states (6 atoms, 768 k-points, 4,312-point k-mesh for the density of states): 29 s on 4 vCPUs (AMD EPYC)."]}}